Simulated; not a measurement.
{"material": "amorphous Ta₇₇Al₂₃ oxide", "nominal_atomic_percent": {"Al": 7.03, "O": 69.42, "Ta": 23.55}, "how_its_cells_were_made": "The learned potential PET-MAD-S 1.6 cooled 6 melts of about 98 atoms (starting temperature 4100 to 4400 K) at 91 to 97 K/ps, with its pressure corrected to DFT's, to 45% of their starting temperature, and then to 300 K in a few ps. VASP, in r²SCAN+rVV10 without spin, then relaxed each glass's atoms and volume at 0 K. Springs kept the hot anions from pairing. So fast a quench leaves more disorder than a real glass has, and the composition may really crystallise or unmix.", "cell": "Number 3 of 6. One cell's values scatter about the glass's.", "atoms_in_the_cell": {"Al": 7, "O": 68, "Ta": 23}, "structure": {"method": "A learned potential's quench, last relaxed in r²SCAN+rVV10 by our DFT code.", "cubic_cell_side_angstrom": 11.053, "positions_angstrom": {"Al": [[9.7, 4.88, 1.58], [2.57, 0.88, 7.93], [7.21, 4.33, 8.37], [0.93, 0.2, 3.3], [2.25, 7.86, 1.43], [1.65, 10.24, 9.88], [6.45, 9.27, 1.11]], "O": [[0.57, 7.57, 1.33], [4.96, 9.3, 10.95], [4.54, 1.36, 4.12], [5.93, 2.91, 2.57], [7.3, 2.61, 8.85], [10.75, 10.71, 2.19], [8.69, 0.01, 8.55], [7.99, 4.16, 6.8], [9.57, 9.28, 4.45], [7.11, 2.21, 0.31], [2.76, 3.47, 4.71], [8.28, 0.98, 2.45], [3.03, 8.14, 2.97], [6.59, 1.3, 6.13], [9.42, 9.09, 0.21], [9.36, 6.3, 0.59], [8.29, 3.14, 3.97], [2.92, 6.05, 9.0], [3.13, 6.49, 0.85], [9.67, 3.21, 1.02], [9.42, 1.73, 6.27], [2.55, 0.12, 2.69], [10.26, 2.05, 9.03], [1.27, 0.73, 10.73], [10.68, 5.2, 2.91], [4.53, 8.03, 8.16], [3.32, 4.09, 10.61], [1.1, 2.39, 1.35], [5.72, 5.06, 0.37], [6.68, 10.15, 4.81], [10.81, 4.21, 5.29], [9.38, 0.78, 10.99], [7.85, 9.27, 2.42], [7.92, 8.4, 6.32], [5.23, 9.86, 2.31], [9.83, 6.28, 6.53], [6.83, 7.64, 0.53], [0.35, 7.32, 4.52], [5.83, 3.6, 5.17], [3.86, 6.66, 5.77], [6.03, 7.65, 3.95], [7.9, 4.75, 1.79], [6.85, 9.04, 8.78], [3.97, 0.98, 0.41], [8.56, 6.79, 4.11], [0.99, 11.04, 8.29], [1.14, 10.21, 4.76], [7.88, 5.34, 9.63], [0.95, 3.41, 10.16], [4.43, 5.21, 3.09], [2.47, 9.4, 0.54], [5.82, 5.38, 8.03], [3.87, 0.6, 6.76], [0.74, 8.78, 9.83], [10.09, 9.97, 6.91], [7.26, 10.62, 0.28], [0.52, 1.73, 4.02], [3.45, 3.21, 1.82], [3.24, 10.48, 9.06], [3.48, 4.29, 7.35], [0.88, 4.86, 7.65], [5.86, 0.31, 9.14], [2.85, 2.24, 9.07], [0.1, 6.15, 9.76], [9.53, 7.79, 8.74], [4.23, 9.48, 5.2], [1.16, 1.88, 6.85], [0.91, 7.96, 7.02]], "Ta": [[4.57, 3.39, 3.9], [9.05, 10.54, 1.44], [5.13, 0.24, 5.42], [7.43, 5.94, 0.26], [10.64, 7.71, 10.83], [2.3, 4.22, 8.79], [0.05, 8.98, 5.5], [1.07, 2.92, 5.26], [4.25, 7.87, 4.37], [4.23, 6.17, 7.61], [7.43, 1.04, 9.87], [10.15, 5.94, 4.55], [7.79, 2.72, 5.7], [11.05, 6.56, 7.89], [4.08, 4.97, 1.2], [4.98, 9.62, 9.16], [3.72, 10.51, 1.46], [10.83, 2.1, 10.98], [10.38, 0.84, 7.66], [7.67, 2.72, 2.04], [7.71, 8.66, 4.33], [8.49, 9.1, 7.92], [2.61, 2.35, 0.2]]}}, "density": {"method": "The volume that VASP's r²SCAN+rVV10 gave after the learned potential's quench.", "known_error": "It was 4% from the measured density (root mean square) in 45 oxide glasses and dense films.", "g_per_cm3": 6.69}, "thermal_conductivity": {"method": "Calculated by the harmonic theory of Allen and Feldman, in r²SCAN+rVV10 without spin, by our plane-wave PAW DFT code. That relaxed the cell's atoms again at its volume, to 0.003 eV/Å, and found its force constants by perturbation theory, at 500 eV and Γ. They were interpolated to 4×4×4 wavevectors, with the long-ranged forces of the Born charges. A mode's diffusivity sums its couplings to the others by the heat flux, and we gave that sum's delta function a Gaussian's standard deviation of 1.2 meV, which is four spacings of the lower half of the modes. The modes have Bose–Einstein statistics, and the structure is frozen at every temperature. Anharmonicity, the long free paths of sound waves, any electrons' heat and a film's interfaces are left out.", "known_error": "It usually reads low, and it failed its check on films. For about 55 bulk oxide glasses at room temperature, it gave a median 0.8 of the measured value, and 0.65 to 1.1 for eight in ten. About a quarter of those were measured as diffusivities, which we multiplied by our own heat capacities. For 19 oxide and nitride films the median was 0.8 too, but that range was 0.5 to 1.6, and it predicted the changes between one laboratory's films no better than assuming none. In–Zn and In–Ga–Zn oxides read 0.45 to 0.75, and no oxide of Hf or Zr could be checked. Other temperatures are nearly unchecked, and the cold values can be much lower still, as Si₃N₄'s was at 100 K.", "at_300_k_w_per_m_k": 0.643, "along_x_y_and_z_at_300_k_w_per_m_k": [0.649, 0.65, 0.63], "by_temperature_w_per_m_k": {"100 K": 0.335, "150 K": 0.45, "200 K": 0.533, "250 K": 0.595, "300 K": 0.643, "400 K": 0.707, "500 K": 0.747, "600 K": 0.771}}, "dielectric_response": {"method": "Perturbation theory in r²SCAN+rVV10 by our DFT code, on a shifted 2×2×2 mesh, with the ions' part from the harmonic modes at Γ. One soft mode can dominate that part in a cell.", "known_error": "These weren't themselves checked against measurements. In 356 oxide cells both constants were a median 2% above those of a method in VASP, whose static constant erred by about 25% against measured oxides. That one was 1.6 to 1.8 times too high for five of nine films with much La or Zr, and only 0.4 to 0.6 of the four highest measured constants, those of Nb₂O₅, SrTa₂O₆, LaLuO₃ and a bismuth borate.", "electronic_dielectric_constant": 3.82, "static_dielectric_constant": 14.4, "mean_born_charges_e": {"Al": 3.4, "O": -2.27, "Ta": 5.67}}, "run_times": ["r²SCAN+rVV10 relaxation, perturbation theory with a field and Allen–Feldman sums in our DFT code (98 atoms): 518 s on 16 vCPUs (AMD EPYC)."]}